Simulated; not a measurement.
{"series": "Ti on Si's site in different crystals", "what_changes": "the host, in order of its band gap", "about": "These values are gathered from the members' own records, and the series may have further members that aren't given here. A pair of members is compared in the methods that have both. The methods disagree on it if two put it in opposite orders, each by more than any stated margin, and it's otherwise too close to tell if one is within that margin. Signs are counted likewise. A percentage is null where the mean size is within the margin. Agreement between methods doesn't show that they're right.", "quantities": [{"quantity": "the donor level, at which it stops being positive, in eV below the conduction-band bottom", "methods_and_checks": ["Each member is one guest atom in a supercell at one k-point, corrected for the cell's size, and usually by a larger cell in r²SCAN, which in narrow gaps has four. With VASP its structures were searched for in PBEsol and relaxed in r²SCAN, with rVV10 where that is named. The hybrids HSE06 and DD-RSH-CAM, in our DFT code, start mainly from those and from each other's, and r²SCAN's levels are set against HSE06's band edges, so the three aren't independent. Spin–orbit coupling is left out. Where an element has several sites, members may be on different ones. A value that isn't settled is left out, and the members' own records have further doubts. On 104 measured levels r²SCAN was 14% of the gap off on average, which passed our mark. It missed on 3d metals on a site and in Ge. On 105 measured levels HSE06 was 13% of the gap off on average, which passed our mark. It missed on 3d metals on a site, on interstitials and in Ge. On 98 measured levels DD-RSH-CAM was 16% of the gap off on average, which passed our mark. It missed on 3d metals on a site, on interstitials, in Ge, on single acceptors, on interstitial hydrogen and on 3d metals. The tests of the method as it's run here weren't blind: the calculation, and our rules for which values count, were refined after results on those cases had been seen, though nothing was fitted to them. In earlier blind tests against measurement, all three passed our mark on hydrogen and missed it on single donors, and r²SCAN passed it on 3d metals and missed it on single acceptors. A level in the gap is never negative, so the tally of signs says nothing here."], "members": [{"member": "GeSi3 (P-4m2)", "note": "None was found in each method."}, {"member": "Si (Fd-3m)", "note": "None was found in each method. It was also given starting structures that our other runs suggested, which other members may have lacked."}, {"member": "SiC (F-43m)", "note": "None was found in each method."}, {"member": "SiC (P6_3mc)", "note": "None was found in each method."}, {"member": "Si3N4 (P6_3/m)", "note": "None was found in r²SCAN. None is counted, though there may be one, in HSE06. It isn't settled in DD-RSH-CAM. It was also given starting structures that our other runs suggested, which other members may have lacked."}, {"member": "ZrSiO4 (I4_1/amd)", "note": "It is (+2/0) in HSE06. It isn't settled in r²SCAN and DD-RSH-CAM. It has no larger supercell.", "HSE06": 6.31}, {"member": "Si3N4 (P31c)", "note": "None was found in r²SCAN. It isn't settled in HSE06 and DD-RSH-CAM."}, {"member": "Si2ON2 (Cmc2_1)", "note": "None was found in r²SCAN. It isn't settled in HSE06 and DD-RSH-CAM."}, {"member": "HfSiO4 (I4_1/amd)", "note": "It is (+2/0) in HSE06. None is counted, though there may be one, in r²SCAN. It isn't settled in DD-RSH-CAM. It has no larger supercell.", "HSE06": 7.13}]}, {"quantity": "the acceptor level, at which it turns negative, in eV above the valence-band top", "methods_and_checks": ["Each member is one guest atom in a supercell at one k-point, corrected for the cell's size, and usually by a larger cell in r²SCAN, which in narrow gaps has four. With VASP its structures were searched for in PBEsol and relaxed in r²SCAN, with rVV10 where that is named. The hybrids HSE06 and DD-RSH-CAM, in our DFT code, start mainly from those and from each other's, and r²SCAN's levels are set against HSE06's band edges, so the three aren't independent. Spin–orbit coupling is left out. Where an element has several sites, members may be on different ones. A value that isn't settled is left out, and the members' own records have further doubts. On 104 measured levels r²SCAN was 14% of the gap off on average, which passed our mark. It missed on 3d metals on a site and in Ge. On 105 measured levels HSE06 was 13% of the gap off on average, which passed our mark. It missed on 3d metals on a site, on interstitials and in Ge. On 98 measured levels DD-RSH-CAM was 16% of the gap off on average, which passed our mark. It missed on 3d metals on a site, on interstitials, in Ge, on single acceptors, on interstitial hydrogen and on 3d metals. The tests of the method as it's run here weren't blind: the calculation, and our rules for which values count, were refined after results on those cases had been seen, though nothing was fitted to them. In earlier blind tests against measurement, all three passed our mark on hydrogen and missed it on single donors, and r²SCAN passed it on 3d metals and missed it on single acceptors. A level in the gap is never negative, so the tally of signs says nothing here."], "members": [{"member": "GeSi3 (P-4m2)", "note": "None was found in r²SCAN.", "HSE06": 0.82, "DD-RSH-CAM": 0.7}, {"member": "Si (Fd-3m)", "note": "None was found in r²SCAN. It was also given starting structures that our other runs suggested, which other members may have lacked.", "HSE06": 0.97, "DD-RSH-CAM": 0.88}, {"member": "SiC (F-43m)", "note": "None was found in each method."}, {"member": "SiC (P6_3mc)", "note": "None was found in r²SCAN.", "HSE06": 2.95, "DD-RSH-CAM": 3.02}, {"member": "Si3N4 (P6_3/m)", "note": "It was also given starting structures that our other runs suggested, which other members may have lacked.", "r²SCAN": 3.9, "HSE06": 3.58, "DD-RSH-CAM": 3.98}, {"member": "ZrSiO4 (I4_1/amd)", "note": "It has no larger supercell.", "r²SCAN": 5.57, "HSE06": 5.4, "DD-RSH-CAM": 6.06}, {"member": "Si3N4 (P31c)", "note": "It isn't settled in HSE06.", "r²SCAN": 4.18, "DD-RSH-CAM": 4.24}, {"member": "Si2ON2 (Cmc2_1)", "note": "It isn't settled in HSE06.", "r²SCAN": 4.66, "DD-RSH-CAM": 5.01}, {"member": "HfSiO4 (I4_1/amd)", "note": "It has no larger supercell.", "r²SCAN": 5.73, "HSE06": 5.59, "DD-RSH-CAM": 6.31}], "agreement": {"margin": 0.05, "all methods": {"on_each_member's_sign": {"agree": 8, "disagree": 0}, "on_each_pair's_order": {"agree": 22, "disagree": 0}}, "HSE06 against DD-RSH-CAM": {"on_each_member's_sign": {"agree": 6, "disagree": 0}, "on_each_pair's_order": {"agree": 15, "disagree": 0}, "mean_difference": -0.273, "mean_absolute_difference_as_percent_of_the_mean_size": 9.8, "mean_absolute_difference_in_changes_between_members_as_percent_of_their_mean_size": 15.2}, "r²SCAN against DD-RSH-CAM": {"on_each_member's_sign": {"agree": 5, "disagree": 0}, "on_each_pair's_order": {"agree": 10, "disagree": 0}, "mean_difference": -0.312, "mean_absolute_difference_as_percent_of_the_mean_size": 6.1, "mean_absolute_difference_in_changes_between_members_as_percent_of_their_mean_size": 22.4}}}, {"quantity": "formation energy from the elements at 0 K, with the Fermi level in mid-gap, in eV", "methods_and_checks": ["The guest comes from its element at 0 K, and any atom that it replaces returns to its own, so no compound limits their chemical potentials. The Fermi level is in the middle of HSE06's gap, and each method has its own lowest charge there. The elements have r²SCAN's structures and magnetic orders in each method, but for weak moments and moves worth under 0.05 eV, and any change that r²SCAN found in a larger supercell is added in each. Unless it's noted otherwise, the r²SCAN and rev-vdW-DF2 values are VASP's, shifted by our DFT code's difference from it on single points in r²SCAN. The HSE06 value comes from the same code and supercells as its levels, with no dispersion forces. The rev-vdW-DF2 value comes from single points in VASP on r²SCAN's structures and spins, at each charge within 0.5 eV of the lowest in r²SCAN. HSE06's and rev-vdW-DF2's formation energies haven't been checked against measurements."], "members": [{"member": "GeSi3 (P-4m2)", "note": "HSE06's value rests on elemental Ti, and a hybrid is poorly suited to a metal with partly filled d bands.", "r²SCAN": 1.78, "HSE06": 1.86, "rev-vdW-DF2": 1.94}, {"member": "Si (Fd-3m)", "note": "HSE06's value rests on elemental Ti, and a hybrid is poorly suited to a metal with partly filled d bands. It was also given starting structures that our other runs suggested, which other members may have lacked.", "r²SCAN": 2.11, "HSE06": 2.14, "rev-vdW-DF2": 2.23}, {"member": "SiC (F-43m)", "note": "HSE06's value rests on elemental Ti, and a hybrid is poorly suited to a metal with partly filled d bands.", "r²SCAN": 1.02, "HSE06": 1.04, "rev-vdW-DF2": 1.22}, {"member": "SiC (P6_3mc)", "note": "HSE06's value rests on elemental Ti, and a hybrid is poorly suited to a metal with partly filled d bands.", "r²SCAN": 0.91, "HSE06": 0.93, "rev-vdW-DF2": 1.14}, {"member": "Si3N4 (P6_3/m)", "note": "HSE06's value rests on elemental Ti, and a hybrid is poorly suited to a metal with partly filled d bands. It was also given starting structures that our other runs suggested, which other members may have lacked.", "r²SCAN": 0.11, "HSE06": 0.05, "rev-vdW-DF2": 0.26}, {"member": "ZrSiO4 (I4_1/amd)", "note": "HSE06's value rests on elemental Ti, and a hybrid is poorly suited to a metal with partly filled d bands. It has no larger supercell.", "r²SCAN": 0.14, "HSE06": -0.02, "rev-vdW-DF2": 0.12}, {"member": "Si3N4 (P31c)", "r²SCAN": -0.03, "rev-vdW-DF2": 0.13}, {"member": "Si2ON2 (Cmc2_1)", "r²SCAN": 0.12, "rev-vdW-DF2": 0.12}, {"member": "HfSiO4 (I4_1/amd)", "note": "HSE06's value rests on elemental Ti, and a hybrid is poorly suited to a metal with partly filled d bands. It has no larger supercell.", "r²SCAN": 0.23, "HSE06": 0.12, "rev-vdW-DF2": 0.27}], "agreement": {"margin": 0.1, "all methods": {"on_each_member's_sign": {"agree": 6, "disagree": 0, "too_close_to_tell": 3}, "on_each_pair's_order": {"agree": 28, "disagree": 0, "too_close_to_tell": 8}}, "rev-vdW-DF2 against r²SCAN": {"on_each_member's_sign": {"agree": 8, "disagree": 0, "too_close_to_tell": 1}, "on_each_pair's_order": {"agree": 28, "disagree": 0, "too_close_to_tell": 8}, "mean_difference": 0.116, "mean_absolute_difference_as_percent_of_the_mean_size": 16.7, "mean_absolute_difference_in_changes_between_members_as_percent_of_their_mean_size": 11.6}, "HSE06 against r²SCAN": {"on_each_member's_sign": {"agree": 5, "disagree": 0, "too_close_to_tell": 2}, "on_each_pair's_order": {"agree": 18, "disagree": 0, "too_close_to_tell": 3}, "mean_difference": -0.0257, "mean_absolute_difference_as_percent_of_the_mean_size": 7.6, "mean_absolute_difference_in_changes_between_members_as_percent_of_their_mean_size": 10.7}}}]}